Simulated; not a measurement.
{"formula": "Sr3Ge2P4", "space_group": "P2_1/c", "property": "effective masses", "method": {"name": "r²SCAN+rVV10 without spin–orbit coupling or phonons, as the bare bands' conductivity masses, averaged over each edge's carriers at 300 K", "program": "The DFT code and BoltzTraP2 26.3.1", "known_error": "In our tests against HSE06 with spin–orbit coupling, r²SCAN's mean masses were 8% off for the electrons of 12 semiconductors and 13% off for the holes of nine, which were mostly too light."}, "notes": ["A carrier's mass is the harmonic mean over directions.", "The distance to the next band is the least at one k-point, among the states within 0.1 eV of the edge.", "Coordinates of k are in the reciprocal axes of the conventional cell.", "The remaining notes are on the crystal's structure and ground state.", "The gap in r²SCAN+rVV10 is typically 20 to 30% too narrow, by our tests."], "structure": {"cell": {"a": 7.447, "b": 18.101, "c": 7.25, "beta": 112.02}, "sites": [["Sr", "4e", 0.2163, 0.1845, 0.0108], ["Sr", "4e", 0.2566, 0.0645, 0.5118], ["Sr", "4e", 0.261, 0.5581, 0.5051], ["Ge", "4e", 0.212, 0.6274, 0.0263], ["Ge", "4e", 0.3138, 0.7411, 0.9088], ["P", "4e", 0.0105, 0.5604, 0.7577], ["P", "4e", 0.048, 0.6853, 0.2187], ["P", "4e", 0.4904, 0.5685, 0.2374], ["P", "4e", 0.4959, 0.7006, 0.718]], "relaxed_in": "r²SCAN+rVV10", "starting_structure": "a measured one from the Crystallography Open Database"}, "values": {"electron_mass_mₑ": 0.71, "electron_masses_by_direction_mₑ": {"at 5° from a": 0.42, "at 5° from the normal to the ab plane": 0.65, "along b": 3.2}, "electron_density_of_states_mass_mₑ": 1.7, "effective_density_of_conduction_states_at_300_K_per_cm3": 5.4e+19, "conduction_bottom_at": "near k = (0.49, 0, −0.47)", "distance_to_the_next_conduction_band_eV": 0.0, "hole_mass_mₑ": 0.82, "hole_masses_by_direction_mₑ": {"along b": 0.62, "at 13° from the normal to the bc plane": 0.75, "at 13° from c": 1.4}, "hole_density_of_states_mass_mₑ": 0.98, "effective_density_of_valence_states_at_300_K_per_cm3": 2.4e+19, "valence_top_at": "Γ", "distance_to_the_next_valence_band_eV": 0.12}, "ground_state": {"method": "r²SCAN+rVV10", "program": "dft", "energy_above_hull_meV_per_atom": 0, "magnetic_order": "none"}, "run_times": {"this_property": ["r²SCAN+rVV10 single point with band energies, 7 runs (36 atoms, 12 k-points): from 9 s (bands at 1 k-point) to 1.8 min (bands at 253 k-points) on 16 vCPUs (AMD EPYC), summing to 8.8 min.", "BoltzTraP2, band interpolation and Boltzmann transport (36 atoms, 9 bands, 668 irreducible k-points): 12 s on 4 vCPUs (AMD EPYC).", "Together these used 2.4 vCPU-hours."]}}